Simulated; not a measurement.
{"formula": "Ba5SrCa2", "space_group": "Cmcm", "property": "magnetic ground state among collinear orders", "method": {"name": "r²SCAN", "program": "dft", "known_error": "On metals with no moment on V to Ni or in an f shell in our tests, it told rightly whether a magnet has a net moment or is an antiferromagnet in 4 of 7, gave moments to 7 of 18 that have no magnetic order, and made weak magnets' moments several times too large. Its competing phases and elements may have used any of our builds. Put on one zero, their energies agreed within 0.13 meV per atom in nine of ten, but about one magnetic run in fifty ended in another state."}, "notes": ["The moments are spins alone, and a site's is that within a sphere whose radius is about 0.4 of its atom's shortest bond.", "A label such as Ba2 counts that element's sites, in the structure's order."], "caution": "Some of these results are doubtful; see the notes after them.", "values": {"magnetic_order": "antiferromagnetic", "kind_of_order_is_decided_in_this_method": true, "net_moment_μB_per_formula_unit": 0.0}, "structure": {"cell": {"a": 6.759, "b": 14.714, "c": 19.458}, "sites": [["Ba", "4c", 0, 0.0298, 0.25], ["Ba", "8f", 0, 0.1422, 0.5338], ["Ba", "8f", 0, 0.4376, 0.6011], ["Sr", "4c", 0, 0.7559, 0.25], ["Ca", "8f", 0, 0.2861, 0.1492]], "relaxed_in": "r²SCAN", "starting_structure": "a calculated one from the Alexandria database"}, "ground_state": {"method": "r²SCAN", "program": "dft", "energy_above_hull_meV_per_atom": 63}, "notes_on_the_results": {"notes": ["By their coarse meshes of k-points, the list's energies can be several meV off.", "Another structure of this formula, one from Alexandria in space group Pbam, lies 26 meV per atom below the crystal.", "Spins are opposed in all of the Ba3–Sr pairs at 4.06 Å and in none of the Ba3–Ba3 pairs at 4.34 Å. DFT often gives a metal weak moments that the real one lacks, so this one's may not be real.", "This is the lowest state found from 15 collinear starts. The list's distances and energies, per magnetic atom, are from rougher runs with fewer k-points, on one structure close to the final one. The order that ends lowest has all of Sr–Sr at 6.76 Å opposed. With the two compared states relaxed and with the full k-points, this state lies 17.0 meV per magnetic atom below the state whose large Sr spins are parallel. The atoms that count as magnetic here are 4/5 of the Ba and all of the Sr.", "In its magnetic order, a distortion strains the crystal by up to 2.4% and shifts atoms by up to 0.04 Å, which is averaged out in the structure that is given."]}}